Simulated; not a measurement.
{"formula": "Co2ZrIn", "space_group": "Fm-3m", "property": "altermagnetism and spin splitting", "method": {"name": "r²SCAN", "program": "dft", "known_error": "Its classing of a given order agreed with a second analysis for all 137 antiferromagnets in our tests, so it is as sure as the calculated order and structure."}, "notes": ["The remaining notes are on the crystal's structure and ground state.", "r²SCAN can give a metal moments that are too large, or that the real one lacks, and can choose the wrong order."], "caution": "The crystal's structure or ground state is in some doubt; see the notes after the results.", "structure": {"cell": {"a": 6.3}, "sites": [["Co", "8c", 0.25, 0.25, 0.25], ["Zr", "4a", 0, 0, 0], ["In", "4b", 0.5, 0.5, 0.5]], "relaxed_in": "r²SCAN", "starting_structure": "a calculated one from the Open Quantum Materials Database"}, "values": {"is_altermagnet": false, "largest_spin_moment_within_a_sphere_μB": 1.46}, "ground_state": {"method": "r²SCAN", "program": "dft", "energy_above_hull_meV_per_atom": 0, "magnetic_order": "antiferromagnetic"}, "notes_on_the_results": {"notes": ["In the calculated order, spins are opposed in 1/3 of the Co–Co pairs at 3.15 Å and in 2/3 at 4.45 Å. The real crystal's pattern can be another.", "It isn't an altermagnet, since a translation takes one spin's atoms to the other's, which makes the two spins' bands the same at every k-point. None of the orders that were searched is one.", "The remaining notes are on the crystal's structure and ground state.", "In its magnetic order, a distortion strains the crystal by up to 1.9%, which is averaged out in the structure that is given."]}}